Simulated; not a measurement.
{"formula": "Mn2CrSe4", "space_group": "P1", "property": "relaxed structure and formation energy", "method": {"name": "r²SCAN", "program": "dft", "known_error": "On magnetic metals in our tests, it missed measured formation enthalpies by 0.08 eV per atom and volumes by 2% on average. Its competing phases and elements may have used any of our builds. Put on one zero, their energies agreed within 0.13 meV per atom in nine of ten, but about one magnetic run in fifty ended in another state."}, "notes": ["The hull is built from a list of measured and predicted phases of these elements, in the same method. Most of those were relaxed by a learned potential and then loosely by DFT, which in a few left the potential's cell as it was.", "In our tests the cohesive energies of 22 transition metals missed by 0.4 eV per atom on average, and a compound carries its elements' errors in proportion.", "A label such as Cr1 counts that element's sites, in the structure's order.", "r²SCAN can give a metal moments that are too large, or that the real one lacks, and can choose the wrong order."], "caution": "Some of these results are doubtful; see the notes after them.", "structure": {"cell": {"a": 6.914, "b": 6.943, "c": 6.862, "alpha": 92.34, "beta": 94.22, "gamma": 92.73}, "sites": [["Cr", "1a", 0, 0, 0], ["Cr", "1a", 0.3521, 0.7991, 0.8608], ["Mn", "1a", 0.1043, 0.3873, 0.8083], ["Mn", "1a", 0.1443, 0.6514, 0.2094], ["Mn", "1a", 0.7376, 0.5947, 0.9522], ["Mn", "1a", 0.9524, 0.7436, 0.601], ["Se", "1a", 0.166, 0.0466, 0.6908], ["Se", "1a", 0.2643, 0.5736, 0.5597], ["Se", "1a", 0.32, -0.0323, 0.1781], ["Se", "1a", 0.3958, 0.4825, 0.029], ["Se", "1a", 0.692, 0.9039, 0.7832], ["Se", "1a", 0.7823, 0.4253, 0.6416], ["Se", "1a", 0.8316, 0.8129, 0.251], ["Se", "1a", 0.9312, 0.3457, 0.1161]], "relaxed_in": "r²SCAN", "before_relaxation": {"source": "a guess, made by putting other elements into a known structure and scaling its cell", "space_group": "P1", "cell": {"a": 6.716, "b": 6.719, "c": 6.721, "alpha": 93.71, "beta": 93.25, "gamma": 93.74}, "sites": [["Cr", "1a", 0, 0, 0], ["Cr", "1a", 0.3055, 0.8259, 0.8626], ["Mn", "1a", 0.0898, 0.4773, 0.823], ["Mn", "1a", 0.1312, 0.6903, 0.1705], ["Mn", "1a", 0.7828, 0.6525, 0.9602], ["Mn", "1a", 0.9566, 0.7863, 0.6508], ["Se", "1a", 0.1706, 0.1151, 0.6784], ["Se", "1a", 0.2688, 0.6123, 0.5325], ["Se", "1a", 0.3322, 0.0198, 0.2005], ["Se", "1a", 0.417, 0.5029, 0.0377], ["Se", "1a", 0.671, 0.9642, 0.7888], ["Se", "1a", 0.7578, 0.4545, 0.6286], ["Se", "1a", 0.8171, 0.8624, 0.2899], ["Se", "1a", 0.9174, 0.3662, 0.1392]]}}, "values": {"formation_energy_eV_per_atom": -0.727, "energy_above_hull_meV_per_atom": 136, "cohesive_energy_eV_per_atom": 3.59, "band_gap_eV": 0.0, "states_at_fermi_level_per_eV_per_atom": 0.1, "unenhanced_sommerfeld_coefficient_mJ_per_K2_per_mol_of_atoms": 0.24, "density_g_per_cm3": 4.84, "volume_Å3_per_atom": 23.42, "magnetic_order": "antiferromagnetic", "kind_of_order_is_decided_in_this_method": true, "net_moment_μB_per_formula_unit": 0.0, "dimensions_of_bonding": 3, "is_polar": true, "nearest_neighbours_Å": {"Mn–Se": 2.44, "Cr–Se": 2.46}, "neighbours": {"Cr1 and Cr2": "5 Se at 2.46 to 2.57 Å, 4 Mn at 3.04 to 3.27 Å and 1 Cr at 3.06 Å [CrSe₅ square pyramid]", "Mn1": "5 Se at 2.46 to 2.53 Å, 3 Mn (1 at 3.09, 1 at 3.17 and 1 at 3.23 Å) and 1 Cr at 3.12 Å [MnSe₅ square pyramid]", "Mn2": "5 Se at 2.48 to 2.57 Å and 2 Cr at 3.04 and 3.07 Å [MnSe₅ square pyramid]", "Mn3": "5 Se at 2.44 to 2.55 Å [MnSe₅ square pyramid]", "Mn4": "5 Se (1 at 2.49, 3 at 2.54 and 1 at 2.56 Å) [MnSe₅ square pyramid]", "Se1": "2 Cr at 2.47 and 2.51 Å and 2 Mn at 2.53 and 2.54 Å", "Se2, Se4, Se7 and Se8": "3 Mn at 2.48 to 2.57 Å and 1 Cr at 2.52 to 2.57 Å", "Se3": "2 Cr at 2.46 and 2.47 Å and 1 Mn at 2.48 Å", "Se5": "2 Mn at 2.50 and 2.54 Å and 2 Cr at 2.53 and 2.55 Å", "Se6": "3 Mn (1 at 2.44, 1 at 2.46 and 1 at 2.49 Å)"}, "lowest_mixture_of_other_formulas": [{"formula": "MnCr2Se4", "space_group": "Fd-3m", "share_of_atoms": 0.5, "formation_energy_eV_per_atom": -0.9, "structure_is_by_analogy": true}, {"formula": "MnSe", "space_group": "F-43m", "share_of_atoms": 0.286, "formation_energy_eV_per_atom": -0.94, "structure_is_from": "the Materials Project"}, {"formula": "MnSe2", "space_group": "P-3m1", "share_of_atoms": 0.214, "formation_energy_eV_per_atom": -0.675, "structure_is_by_analogy": true}], "energy_above_that_mixture_meV_per_atom": 136}, "notes_on_the_results": {"notes": ["DFT reaches this structure both by itself and after a learned potential has taken the relaxation's first steps. No distortion of lower symmetry was looked for, except any that an order of spins or orbitals brings, so the crystal may be unstable against one.", "The states at the Fermi level are averaged over about 0.1 eV. Its bands overlap so little that this average may be what gives it most of them, so they and the Sommerfeld coefficient are only rough.", "The crystal's relaxation moved far from the starting structure.", "Through its 5 Se, each Cr shares edges with 1 Cr and 4 Mn, and corners with 1 Cr (Cr–Se–Cr 132°) and 3 Mn. Through their 5 Se, Mn1 and Mn3 each share edges with 2 Cr and 3 Mn, and corners with 1 Cr and 3 Mn (Mn–Se–Mn 131 to 135°). Through their 5 Se, Mn2 and Mn4 each share edges with 2 Cr and 3 Mn, and corners with 2 Cr and 2 Mn (Mn–Se–Mn 131 to 135°).", "The formation energy is relative to antiferromagnetic δ-Mn (lower in r²SCAN than its usual form), antiferromagnetic bcc Cr and trigonal Se.", "Another structure of this formula, one built by analogy with a form of Mn₂CrO₄, in space group Imma, lies 116 meV per atom below the crystal. That structure has a formation energy of −0.843 eV per atom and 22.1 Å³ per atom, and is listed with 14 atoms in its primitive cell. On its own mesh of k-points, that structure's gap is zero in r²SCAN (a full calculation may find another magnetic order, and a gap that differs by about 1 eV).", "The MnSe in the mixture lies 40 meV per atom below its usual form, which is in space group Fm-3m (COD 1541251).", "The MnSe₂ in the mixture lies 46 meV per atom below a measured form, which is in space group Pa-3 (COD 1010097).", "Any gap is under 0.05 eV, as the valence and conduction bands touch or nearly do. They are at most 0.04 eV apart.", "Its bands, in r²SCAN, touch or overlap only slightly, and that functional can close a real gap."]}, "run_times": {"relaxation_and_ground_state": ["The learned potential PET-OMat, first guess at the structure, which DFT may not use (14 atoms): 12 s on 4 vCPUs (AMD EPYC).", "r²SCAN single point (14 atoms, 36 k-points, spin-polarised): 6.2 min on 4 vCPUs (AMD EPYC).", "r²SCAN relaxation, 10 runs (spin-polarised): from 34 s (14 atoms, 48 k-points, 6 steps) to 4.0 min (14 atoms, 168 k-points, 14 steps) on 16 vCPUs, summing to 22 min.", "r²SCAN single point, 57 runs (spin-polarised): from 18 s (14 atoms, 36 k-points) to 1.9 min (28 atoms, 144 k-points) on 16 vCPUs (AMD EPYC), summing to 43 min.", "r²SCAN single point with band energies, 3 runs (28 atoms, 144 k-points, spin-polarised): from 1.8 min (bands at 15 k-points) to 6.6 min (bands at 229 k-points) on 16 vCPUs (AMD EPYC), summing to 11 min.", "Together these used 20 vCPU-hours."]}}